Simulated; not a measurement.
{"formula": "CuNb3O8", "space_group": "P2_1/c", "property": "relaxed structure and ground state", "method": {"name": "PBEsol", "program": "dft", "in_general": "The crystal is relaxed with density functional theory in a plane-wave PAW code, using PBEsol, a GGA functional, with spin. DFT starts from a learned potential's guess (PET-MAD or PET-OMat) where that lies near the starting structure, and from the starting structure too where the guess goes far. A few collinear magnetic orders are tried wherever a moment survives, and the relaxation keeps the starting symmetry unless such an order lowers it. All this is at 0 K, for perfectly ordered crystals, without zero-point energy, spin–orbit coupling, a Hubbard U or long-range dispersion forces."}, "values": {"volume_Å3_per_atom": 11.39, "density_g_per_cm3": 5.71, "formation_energy_eV_per_atom": -2.393, "band_gap_eV": 0.78, "least_direct_gap_eV": 0.88, "magnetic_order": "none"}, "structure": {"cell": {"a": 7.483, "b": 5.032, "c": 15.224, "beta": 107.46}, "sites": [["Cu", "4e", 0.2465, 0.2459, 0.082], ["Nb", "4e", 0.0142, 0.7477, 0.1636], ["Nb", "4e", 0.245, 0.7518, 0.4235], ["Nb", "4e", 0.492, 0.2404, 0.3329], ["O", "4e", 0.0069, 0.0754, 0.0988], ["O", "4e", 0.085, 0.5787, 0.7848], ["O", "4e", 0.1485, 0.0793, 0.4543], ["O", "4e", 0.2349, 0.6044, 0.1548], ["O", "4e", 0.2765, 0.0761, 0.8455], ["O", "4e", 0.3497, 0.6018, 0.5387], ["O", "4e", 0.4162, 0.0759, 0.2173], ["O", "4e", 0.4581, 0.5726, 0.8996]], "relaxed_in": "PBEsol", "starting_structure": "a calculated one from the Materials Project", "before_relaxation": {"space_group": "P2_1/c", "cell": {"a": 7.662, "b": 5.101, "c": 15.563, "beta": 107.17}, "sites": [["Cu", "4e", 0.2339, 0.2418, 0.0778], ["Nb", "4e", 0.0171, 0.7404, 0.1649], ["Nb", "4e", 0.2486, 0.7458, 0.4241], ["Nb", "4e", 0.492, 0.2355, 0.3327], ["O", "4e", 0.0027, 0.067, 0.0993], ["O", "4e", 0.0844, 0.585, 0.784], ["O", "4e", 0.1484, 0.0722, 0.4522], ["O", "4e", 0.2338, 0.5978, 0.1534], ["O", "4e", 0.2803, 0.0804, 0.8453], ["O", "4e", 0.348, 0.5996, 0.5389], ["O", "4e", 0.4165, 0.0695, 0.2192], ["O", "4e", 0.4578, 0.5749, 0.9]]}}, "notes_on_the_results": {"notes": ["Relaxed CuNb₃O₈: space group P2_1/c, 48 atoms in the primitive cell, 11.39 Å³ per atom, 5.71 g/cm³", "Neighbours: Cu has 6 O at 2.06 to 2.33 Å [CuO₆ octahedron, uneven bonds, angles 77 to 103°]. Nb1 has 6 O (5 at 1.84 to 2.05 and 1 at 2.31 Å) [NbO₆ octahedron, uneven bonds, angles 76 to 104°]. Nb2 and Nb3 have 6 O at 1.85 to 2.26 Å [NbO₆ octahedron, uneven bonds, angles 77 to 106°]. O1, O3 and O7 have 2 Nb at 1.87 to 2.05 Å and 1 Cu at 2.06 to 2.24 Å. O2 and O5 have 3 Nb at 1.92 to 2.31 Å. O4 and O6 have 2 Nb (1 at 1.84 to 1.85 and 1 at 2.11 Å) and 1 Cu at 2.10 to 2.13 Å. O8 has 2 Nb at 1.93 and 1.95 Å (135° apart) and 1 Cu at 2.33 Å. The shortest Cu–Nb distance is 3.19 Å and Nb–Nb 3.19 Å.", "Formation energy: −2.393 eV per atom, from fcc Cu (space group Fm-3m), bcc Nb (space group Im-3m) and O₂ molecules.", "Magnetism: no moments. No lower state came from starting with parallel or opposed spins.", "Band gap (PBEsol): 0.78 eV, indirect, from the zone-boundary point k = (0.5, 0.5, −0.5) to a point near k = (0, 0.25, 0). The least direct gap is 0.88 eV, at a point near k = (0, 0.36, 0). Here k is in the reciprocal axes of the conventional cell."]}, "run_times": {"this_calculation": ["The learned potential PET-MAD, first guess at the structure, which DFT may not use (48 atoms): 20 s on 4 vCPUs (Intel Xeon).", "PBEsol single point, 4 runs (48 atoms): from 19 s (24 k-points, spin-polarised, light settings) to 45 s (80 k-points) on 16 vCPUs, summing to 2.5 min.", "PBEsol single point (48 atoms, 24 k-points, light settings): 26 s on 4 vCPUs (Intel Xeon).", "PBEsol relaxation (48 atoms, 36 k-points, 7 steps): 69 s on 16 vCPUs (Intel Xeon).", "PBEsol single point with band energies, 2 runs (48 atoms, 48 k-points): 33 s (bands at 103 k-points) and 45 s (bands at 59 k-points) on 16 vCPUs.", "Together these used 82 vCPU-minutes."]}}